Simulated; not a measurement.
{"formula": "MgPt(BO3)2", "space_group": "R-3", "property": "refractive index and optical absorption", "method": {"name": "r²SCAN by independent particles, moved to HSE06's gap, without excitons, local fields, phonons or spin–orbit coupling", "program": "dft", "known_error": "In our tests on 54 crystals with direct gaps over 1.2 eV, it missed the refractive index measured below the gap by 3% on average, while Abbe numbers were about a quarter too high, and absorption near the edge was often only half the measured."}, "notes": ["If p, d or f levels of Pt form a band edge, spin–orbit coupling mixes them, which can brighten a weak or forbidden transition, though not one that parity forbids.", "If this gap lies between the filled and the empty d levels of Pt, excitations within that shell can absorb light far below it.", "The onsets share the error of HSE06's gap. We have no test on such crystals, and in our tests on nine compounds of Pd, Pt or Ir without moments, none an oxide, fluoride or chloride, HSE06 missed the measured gap by 0.3 eV on average, either way.", "Coordinates of k are in the reciprocal axes of the conventional cell.", "The remaining notes are on the crystal's structure and ground state.", "In our tests on compounds of Rh, Ir, Pd, Pt or Au with oxygen or a halogen, the gap in r²SCAN was typically 30 to 50% narrower than HSE06's, which may itself be too wide."], "structure": {"cell": {"a": 4.661, "c": 14.709}, "sites": [["Mg", "3a", 0, 0, 0], ["Pt", "3b", 0, 0, 0.5], ["B", "6c", 0, 0, 0.2441], ["O", "18f", 0.0046, 0.2971, 0.2469]], "relaxed_in": "r²SCAN", "starting_structure": "a calculated one, made by putting other elements into a structure from the Materials Project or the Crystallography Open Database and relaxing it with the learned potential PET-OMat"}, "values": {"refractive_index_at_long_wavelengths": 2.04, "electronic_permittivity": 4.18, "refractive_index_at_589_nm": 2.1, "refractive_index_at_589_nm_by_polarisation": {"across c": 2.17, "along c": 1.96}, "birefringence_at_long_wavelengths": 0.181, "birefringence_at_589_nm": 0.205, "abbe_number": 25, "onset_of_direct_absorption_at_1_per_μm_eV": 4.29, "onset_above_band_gap_eV": 0.18, "onset_of_direct_absorption_at_10_per_μm_eV": 4.44, "direct_absorption_at_589_nm_per_μm": 0, "efficiency_of_an_ideal_solar_cell_0.5_μm_thick_by_direct_absorption_percent": 0.0}, "ground_state": {"method": "r²SCAN", "program": "dft", "energy_above_hull_meV_per_atom": 1, "magnetic_order": "none"}, "notes_on_the_results": {"notes": ["Every transition is moved up by 1.37 eV, which makes the least direct gap 4.24 eV, as in HSE06. The band gap in HSE06 is 4.12 eV, and without phonons nothing is absorbed between the two.", "The transition across r²SCAN's least direct gap, at a point near k = (0.44, −0.11, 0.54), is forbidden or nearly so: its Kane energy 2|p|²/m is under 0.01 eV. The first transition at that point whose mean Kane energy is 1 eV or more lies 2.97 eV higher.", "The polarisations' onsets lie close together: their spread, from where one reaches 1 per μm to where all do, is 0.03 eV.", "Up to 11 eV, the mean ε₂, smoothed, has peaks of 5.1 at 5.1 eV, 4.4 at 6.1 eV, 4.9 at 6.5 eV and 5.9 at 7.2 eV."]}, "run_times": {"this_property": ["HSE06 single point with band energies (10 atoms, 100 k-points, bands at 5 k-points): 12 s on 16 vCPUs (AMD EPYC).", "r²SCAN single point with independent-particle optics, 2 runs (10 atoms, 196 k-points): 8 s (1 k-point for the optics, 20 empty bands) and 2.6 min (29 empty bands) on 4 vCPUs (AMD EPYC).", "Together these used 14 vCPU-minutes."]}}